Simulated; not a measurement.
{"formula": "Ga3O3N", "space_group": "Pm", "property": "effective masses", "method": {"name": "r²SCAN without spin–orbit coupling or phonons, as the bare bands' conductivity masses, averaged over each edge's carriers at 300 K", "program": "The DFT code and BoltzTraP2 26.3.1", "known_error": "We have no test on bands as narrow as its holes', whose masses depend strongly on the functional, and whose real carriers often hop as small polarons, while in our tests the electrons' masses of 12 semiconductors were 8% off HSE06's."}, "notes": ["A carrier's mass is the harmonic mean over directions.", "The distance to the next band is the least at one k-point, among the states within 0.1 eV of the edge.", "Values are capped at 50 mₑ. A heavier mass is only rough, and the interpolation's noise can make it far too light.", "Coordinates of k are in the reciprocal axes of the conventional cell.", "The remaining notes are on the crystal's structure and ground state.", "The gap in r²SCAN is typically 20 to 30% too narrow, by our tests."], "caution": "The crystal's structure or ground state is in some doubt; see the notes after the results.", "structure": {"cell": {"a": 7.999, "b": 6.338, "c": 8.13, "beta": 119.33}, "sites": [["Ga", "1a", 0, 0, 0], ["Ga", "1a", 0.0629, 0, 0.6325], ["Ga", "1a", 0.4261, 0, 0.0648], ["Ga", "1b", 0.0732, 0.5, 0.6398], ["Ga", "1b", 0.4203, 0.5, 0.0544], ["Ga", "1b", 0.9909, 0.5, 0.0036], ["Ga", "2c", 0.2252, 0.2501, 0.3865], ["Ga", "2c", 0.5853, 0.2568, 0.8177], ["Ga", "2c", 0.6639, 0.2433, 0.4653], ["O", "1a", 0.1669, 0, 0.896], ["O", "1a", 0.534, 0, 0.9033], ["O", "1b", 0.1533, 0.5, 0.8954], ["O", "1b", 0.801, 0.5, 0.5191], ["O", "2c", 0.1553, 0.2507, 0.5847], ["O", "2c", 0.4895, 0.2518, 0.1996], ["O", "2c", 0.4946, 0.251, 0.5593], ["O", "2c", 0.8521, 0.2469, 0.9017], ["N", "1a", 0.1509, 0, 0.2569], ["N", "1a", 0.8016, 0, 0.5119], ["N", "1b", 0.1422, 0.5, 0.2592], ["N", "1b", 0.5313, 0.5, 0.9039]], "relaxed_in": "r²SCAN", "starting_structure": "a calculated one from the Alexandria database"}, "values": {"electron_mass_mₑ": 0.27, "electron_masses_by_direction_mₑ": {"along b": 0.26, "at 5° from the normal to the ab plane": 0.27, "at 5° from a": 0.28}, "electron_density_of_states_mass_mₑ": 0.26, "effective_density_of_conduction_states_at_300_K_per_cm3": 3.4e+18, "conduction_bottom_at": "Γ", "distance_to_the_next_conduction_band_eV": 2.53, "hole_mass_mₑ": 5.6, "hole_masses_by_direction_mₑ": {"along b": 2.2, "at 4° from c": 13, "at 4° from the normal to the bc plane": "over 50"}, "hole_density_of_states_mass_mₑ": 7.5, "effective_density_of_valence_states_at_300_K_per_cm3": 5.2e+20, "valence_top_at": "zone-boundary point k = (0, 0, 0.5)", "distance_to_the_next_valence_band_eV": 0.31}, "ground_state": {"method": "r²SCAN", "program": "dft", "energy_above_hull_meV_per_atom": 71, "magnetic_order": "none"}, "notes_on_the_results": {"notes": ["Holes, whose edge lies at the zone-boundary point k = (0, 0, 0.5): 2.25 mₑ along b, 13.3 at 4° from c and 89 at 4° from the normal to the bc plane, with a harmonic mean of 5.65. Their density-of-states mass, with all bands and valleys, is 7.53 mₑ. At the edge's own wavevector, the next band lies 0.43 eV lower. Among the states within 0.1 eV of the edge, that vertical distance falls to about 0.31 eV.", "The remaining notes are on the crystal's structure and ground state.", "Another structure of this formula, one from the Materials Project in space group R-3m, lies 22 meV per atom below the crystal."]}, "run_times": {"this_property": ["r²SCAN single point with band energies, 6 runs (28 atoms, 36 k-points): from 14 s (bands at 48 k-points) to 72 s (bands at 320 k-points) on 16 vCPUs (AMD EPYC), summing to 4.5 min.", "r²SCAN single point with band energies (28 atoms, 36 k-points, bands at 1 k-point): 37 s on 4 vCPUs (Intel Xeon).", "BoltzTraP2, band interpolation and Boltzmann transport (28 atoms, 4 bands, 544 irreducible k-points): 19 s on 4 vCPUs (AMD EPYC).", "Together these used 75 vCPU-minutes."]}}